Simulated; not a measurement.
{"series": "dissociative adsorption, as the site's atoms change (reaction: SnH₄(g) → SnH₃* + H*; crystal: Ge; face: (001)-2×1; cover of the other sites: none; site: the two atoms of one dimer)", "what_changes": "the site's atoms", "about": "These values are gathered from the members' own records, and the series may have further members that aren't given here. A pair of members is compared in the methods that have both. The methods disagree on it if two put it in opposite orders, each by more than any stated margin, and it's otherwise too close to tell if one is within that margin. Signs are counted likewise. A percentage is null where the mean size is within the margin. Agreement between methods doesn't show that they're right.", "quantities": [{"quantity": "the barrier from the lowest earlier minimum on the surface to the saddle, in eV", "methods_and_checks": ["Plane-wave PAW DFT on slabs in the DFT code, with no zero-point terms. A learned potential proposed the structures, r²SCAN+rVV10 converged them, and any other method is a single point on those. This sort of step missed our check against measurements. Against 3 measured activation energies of hydrides' and HCl's sticking on Si(001) and Ge(001), with zero-point terms added and the lowest of our mechanisms for each, r²SCAN+rVV10 was off by 0.33 eV on average (98% of their mean size), and too low in each. On the same structures the error was 0.26 eV (77%) in HSE06-D3(BJ), 0.21 eV (62%) in rev-vdW-DF2, 0.19 eV (57%) in RPBE. An apparent activation energy of sticking is only a rough measure of the saddle's energy from the gas. RPBE has no dispersion term, so can put a state that dispersion binds, as it does a large adsorbed molecule, far too high. The methods' agreement is therefore also counted without it."], "members": [{"member": "at the two atoms of one dimer (bare Ge and bare Ge)", "note": "Its own record lists a doubt.", "r²SCAN+rVV10": 0.16, "HSE06-D3(BJ)": 0.21, "rev-vdW-DF2": 0.24, "RPBE": 0.25}, {"member": "at the two atoms of one dimer (bare Ge and bare Sn)", "note": "Its own record lists a doubt. ", "r²SCAN+rVV10": 0.19, "HSE06-D3(BJ)": 0.22, "rev-vdW-DF2": 0.22, "RPBE": 0.18}], "agreement": {"margin": 0.03, "all methods but RPBE": {"on_each_member's_sign": {"agree": 2, "disagree": 0}, "on_each_pair's_order": {"agree": 0, "disagree": 0, "too_close_to_tell": 1}}, "all methods": {"on_each_member's_sign": {"agree": 2, "disagree": 0}, "on_each_pair's_order": {"agree": 0, "disagree": 0, "too_close_to_tell": 1}}, "HSE06-D3(BJ) against r²SCAN+rVV10": {"on_each_member's_sign": {"agree": 2, "disagree": 0}, "on_each_pair's_order": {"agree": 0, "disagree": 0, "too_close_to_tell": 1}, "mean_difference": 0.04, "mean_absolute_difference_as_percent_of_the_mean_size": 22.9, "mean_absolute_difference_in_changes_between_members_as_percent_of_their_mean_size": null}, "rev-vdW-DF2 against r²SCAN+rVV10": {"on_each_member's_sign": {"agree": 2, "disagree": 0}, "on_each_pair's_order": {"agree": 0, "disagree": 0, "too_close_to_tell": 1}, "mean_difference": 0.055, "mean_absolute_difference_as_percent_of_the_mean_size": 31.4, "mean_absolute_difference_in_changes_between_members_as_percent_of_their_mean_size": null}, "RPBE against r²SCAN+rVV10": {"on_each_member's_sign": {"agree": 2, "disagree": 0}, "on_each_pair's_order": {"agree": 0, "disagree": 0, "too_close_to_tell": 1}, "mean_difference": 0.04, "mean_absolute_difference_as_percent_of_the_mean_size": 28.6, "mean_absolute_difference_in_changes_between_members_as_percent_of_their_mean_size": null}}}, {"quantity": "the largest rise on the whole way from the reactants to the products, any desorption included, in eV", "methods_and_checks": ["Plane-wave PAW DFT on slabs in the DFT code, with no zero-point terms. A learned potential proposed the structures, r²SCAN+rVV10 converged them, and any other method is a single point on those. This sort of step missed our check against measurements. Against 3 measured activation energies of hydrides' and HCl's sticking on Si(001) and Ge(001), with zero-point terms added and the lowest of our mechanisms for each, r²SCAN+rVV10 was off by 0.33 eV on average (98% of their mean size), and too low in each. On the same structures the error was 0.26 eV (77%) in HSE06-D3(BJ), 0.21 eV (62%) in rev-vdW-DF2, 0.19 eV (57%) in RPBE. An apparent activation energy of sticking is only a rough measure of the saddle's energy from the gas. RPBE has no dispersion term, so can put a state that dispersion binds, as it does a large adsorbed molecule, far too high. The methods' agreement is therefore also counted without it."], "members": [{"member": "at the two atoms of one dimer (bare Ge and bare Ge)", "note": "Its own record lists a doubt.", "r²SCAN+rVV10": 0.16, "HSE06-D3(BJ)": 0.21, "rev-vdW-DF2": 0.24, "RPBE": 0.25}, {"member": "at the two atoms of one dimer (bare Ge and bare Sn)", "note": "Its own record lists a doubt. ", "r²SCAN+rVV10": 0.19, "HSE06-D3(BJ)": 0.22, "rev-vdW-DF2": 0.22, "RPBE": 0.21}], "agreement": {"margin": 0.03, "all methods but RPBE": {"on_each_member's_sign": {"agree": 2, "disagree": 0}, "on_each_pair's_order": {"agree": 0, "disagree": 0, "too_close_to_tell": 1}}, "all methods": {"on_each_member's_sign": {"agree": 2, "disagree": 0}, "on_each_pair's_order": {"agree": 0, "disagree": 0, "too_close_to_tell": 1}}, "HSE06-D3(BJ) against r²SCAN+rVV10": {"on_each_member's_sign": {"agree": 2, "disagree": 0}, "on_each_pair's_order": {"agree": 0, "disagree": 0, "too_close_to_tell": 1}, "mean_difference": 0.04, "mean_absolute_difference_as_percent_of_the_mean_size": 22.9, "mean_absolute_difference_in_changes_between_members_as_percent_of_their_mean_size": null}, "rev-vdW-DF2 against r²SCAN+rVV10": {"on_each_member's_sign": {"agree": 2, "disagree": 0}, "on_each_pair's_order": {"agree": 0, "disagree": 0, "too_close_to_tell": 1}, "mean_difference": 0.055, "mean_absolute_difference_as_percent_of_the_mean_size": 31.4, "mean_absolute_difference_in_changes_between_members_as_percent_of_their_mean_size": null}, "RPBE against r²SCAN+rVV10": {"on_each_member's_sign": {"agree": 2, "disagree": 0}, "on_each_pair's_order": {"agree": 0, "disagree": 0, "too_close_to_tell": 1}, "mean_difference": 0.055, "mean_absolute_difference_as_percent_of_the_mean_size": 31.4, "mean_absolute_difference_in_changes_between_members_as_percent_of_their_mean_size": null}}}, {"quantity": "the saddle's energy from the gas, in eV", "methods_and_checks": ["Plane-wave PAW DFT on slabs in the DFT code, with no zero-point terms. A learned potential proposed the structures, r²SCAN+rVV10 converged them, and any other method is a single point on those. This sort of step missed our check against measurements. Against 3 measured activation energies of hydrides' and HCl's sticking on Si(001) and Ge(001), with zero-point terms added and the lowest of our mechanisms for each, r²SCAN+rVV10 was off by 0.33 eV on average (98% of their mean size), and too low in each. On the same structures the error was 0.26 eV (77%) in HSE06-D3(BJ), 0.21 eV (62%) in rev-vdW-DF2, 0.19 eV (57%) in RPBE. An apparent activation energy of sticking is only a rough measure of the saddle's energy from the gas. RPBE has no dispersion term, so can put a state that dispersion binds, as it does a large adsorbed molecule, far too high. The methods' agreement is therefore also counted without it."], "members": [{"member": "at the two atoms of one dimer (bare Ge and bare Ge)", "note": "Its own record lists a doubt.", "r²SCAN+rVV10": -0.38, "HSE06-D3(BJ)": -0.41, "rev-vdW-DF2": -0.17, "RPBE": 0.22}, {"member": "at the two atoms of one dimer (bare Ge and bare Sn)", "note": "Its own record lists a doubt. ", "r²SCAN+rVV10": -0.4, "HSE06-D3(BJ)": -0.46, "rev-vdW-DF2": -0.22, "RPBE": 0.21}], "agreement": {"margin": 0.03, "all methods but RPBE": {"on_each_member's_sign": {"agree": 2, "disagree": 0}, "on_each_pair's_order": {"agree": 0, "disagree": 0, "too_close_to_tell": 1}}, "all methods": {"on_each_member's_sign": {"agree": 0, "disagree": 2}, "on_each_pair's_order": {"agree": 0, "disagree": 0, "too_close_to_tell": 1}}, "HSE06-D3(BJ) against r²SCAN+rVV10": {"on_each_member's_sign": {"agree": 2, "disagree": 0}, "on_each_pair's_order": {"agree": 0, "disagree": 0, "too_close_to_tell": 1}, "mean_difference": -0.045, "mean_absolute_difference_as_percent_of_the_mean_size": 11.5, "mean_absolute_difference_in_changes_between_members_as_percent_of_their_mean_size": null}, "rev-vdW-DF2 against r²SCAN+rVV10": {"on_each_member's_sign": {"agree": 2, "disagree": 0}, "on_each_pair's_order": {"agree": 0, "disagree": 0, "too_close_to_tell": 1}, "mean_difference": 0.195, "mean_absolute_difference_as_percent_of_the_mean_size": 50.0, "mean_absolute_difference_in_changes_between_members_as_percent_of_their_mean_size": null}, "RPBE against r²SCAN+rVV10": {"on_each_member's_sign": {"agree": 0, "disagree": 2}, "on_each_pair's_order": {"agree": 0, "disagree": 0, "too_close_to_tell": 1}, "mean_difference": 0.605, "mean_absolute_difference_as_percent_of_the_mean_size": 155.1, "mean_absolute_difference_in_changes_between_members_as_percent_of_their_mean_size": null}}}, {"quantity": "the adsorption energy, in eV", "methods_and_checks": ["Plane-wave PAW DFT on slabs in the DFT code, with no zero-point terms. A learned potential proposed the structures, r²SCAN+rVV10 converged them, and any other method is a single point on those. This sort of step missed our check against measurements. Against 3 measured activation energies of hydrides' and HCl's sticking on Si(001) and Ge(001), with zero-point terms added and the lowest of our mechanisms for each, r²SCAN+rVV10 was off by 0.33 eV on average (98% of their mean size), and too low in each. On the same structures the error was 0.26 eV (77%) in HSE06-D3(BJ), 0.21 eV (62%) in rev-vdW-DF2, 0.19 eV (57%) in RPBE. An apparent activation energy of sticking is only a rough measure of the saddle's energy from the gas. RPBE has no dispersion term, so can put a state that dispersion binds, as it does a large adsorbed molecule, far too high. The methods' agreement is therefore also counted without it."], "members": [{"member": "at the two atoms of one dimer (bare Ge and bare Ge)", "note": "Its own record lists a doubt.", "r²SCAN+rVV10": -0.54, "HSE06-D3(BJ)": -0.62, "rev-vdW-DF2": -0.41, "RPBE": -0.03}, {"member": "at the two atoms of one dimer (bare Ge and bare Sn)", "note": "Its own record lists a doubt. ", "r²SCAN+rVV10": -0.59, "HSE06-D3(BJ)": -0.68, "rev-vdW-DF2": -0.44, "RPBE": 0.03}], "agreement": {"margin": 0.03, "all methods but RPBE": {"on_each_member's_sign": {"agree": 2, "disagree": 0}, "on_each_pair's_order": {"agree": 0, "disagree": 0, "too_close_to_tell": 1}}, "all methods": {"on_each_member's_sign": {"agree": 0, "disagree": 0, "too_close_to_tell": 2}, "on_each_pair's_order": {"agree": 0, "disagree": 1}}, "HSE06-D3(BJ) against r²SCAN+rVV10": {"on_each_member's_sign": {"agree": 2, "disagree": 0}, "on_each_pair's_order": {"agree": 1, "disagree": 0}, "mean_difference": -0.085, "mean_absolute_difference_as_percent_of_the_mean_size": 15.0, "mean_absolute_difference_in_changes_between_members_as_percent_of_their_mean_size": 20.0}, "rev-vdW-DF2 against r²SCAN+rVV10": {"on_each_member's_sign": {"agree": 2, "disagree": 0}, "on_each_pair's_order": {"agree": 0, "disagree": 0, "too_close_to_tell": 1}, "mean_difference": 0.14, "mean_absolute_difference_as_percent_of_the_mean_size": 24.8, "mean_absolute_difference_in_changes_between_members_as_percent_of_their_mean_size": 40.0}, "RPBE against r²SCAN+rVV10": {"on_each_member's_sign": {"agree": 0, "disagree": 0, "too_close_to_tell": 2}, "on_each_pair's_order": {"agree": 0, "disagree": 1}, "mean_difference": 0.565, "mean_absolute_difference_as_percent_of_the_mean_size": 100.0, "mean_absolute_difference_in_changes_between_members_as_percent_of_their_mean_size": 220.0}}}, {"quantity": "the reaction energy, in eV", "methods_and_checks": ["Plane-wave PAW DFT on slabs in the DFT code, with no zero-point terms. A learned potential proposed the structures, r²SCAN+rVV10 converged them, and any other method is a single point on those. This sort of step missed our check against measurements. Against 3 measured activation energies of hydrides' and HCl's sticking on Si(001) and Ge(001), with zero-point terms added and the lowest of our mechanisms for each, r²SCAN+rVV10 was off by 0.33 eV on average (98% of their mean size), and too low in each. On the same structures the error was 0.26 eV (77%) in HSE06-D3(BJ), 0.21 eV (62%) in rev-vdW-DF2, 0.19 eV (57%) in RPBE. An apparent activation energy of sticking is only a rough measure of the saddle's energy from the gas. RPBE has no dispersion term, so can put a state that dispersion binds, as it does a large adsorbed molecule, far too high. The methods' agreement is therefore also counted without it."], "members": [{"member": "at the two atoms of one dimer (bare Ge and bare Ge)", "note": "Its own record lists a doubt.", "r²SCAN+rVV10": -1.91, "HSE06-D3(BJ)": -2.0, "rev-vdW-DF2": -1.54, "RPBE": -1.15}, {"member": "at the two atoms of one dimer (bare Ge and bare Sn)", "note": "Its own record lists a doubt. ", "r²SCAN+rVV10": -1.69, "HSE06-D3(BJ)": -1.79, "rev-vdW-DF2": -1.32, "RPBE": -0.93}], "agreement": {"margin": 0.03, "all methods but RPBE": {"on_each_member's_sign": {"agree": 2, "disagree": 0}, "on_each_pair's_order": {"agree": 1, "disagree": 0}}, "all methods": {"on_each_member's_sign": {"agree": 2, "disagree": 0}, "on_each_pair's_order": {"agree": 1, "disagree": 0}}, "HSE06-D3(BJ) against r²SCAN+rVV10": {"on_each_member's_sign": {"agree": 2, "disagree": 0}, "on_each_pair's_order": {"agree": 1, "disagree": 0}, "mean_difference": -0.095, "mean_absolute_difference_as_percent_of_the_mean_size": 5.3, "mean_absolute_difference_in_changes_between_members_as_percent_of_their_mean_size": 4.5}, "rev-vdW-DF2 against r²SCAN+rVV10": {"on_each_member's_sign": {"agree": 2, "disagree": 0}, "on_each_pair's_order": {"agree": 1, "disagree": 0}, "mean_difference": 0.37, "mean_absolute_difference_as_percent_of_the_mean_size": 20.6, "mean_absolute_difference_in_changes_between_members_as_percent_of_their_mean_size": 0.0}, "RPBE against r²SCAN+rVV10": {"on_each_member's_sign": {"agree": 2, "disagree": 0}, "on_each_pair's_order": {"agree": 1, "disagree": 0}, "mean_difference": 0.76, "mean_absolute_difference_as_percent_of_the_mean_size": 42.2, "mean_absolute_difference_in_changes_between_members_as_percent_of_their_mean_size": 0.0}}}]}